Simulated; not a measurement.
{"formula": "Al2O3", "space_group": "Ia-3", "property": "relaxed structure and formation energy", "method": {"name": "r²SCAN", "program": "dft", "known_error": "On oxides and halides in our tests, it missed measured formation enthalpies by 0.07 eV per atom and volumes by 1% on average. Its competing phases and elements may have used any of our builds. Put on one zero, their energies agreed within 0.13 meV per atom in nine of ten, but about one magnetic run in fifty ended in another state."}, "notes": ["A learned potential took the relaxation's first steps, and DFT finished it. No distortion of lower symmetry was looked for, except any that an order of spins or orbitals brings, so the crystal may be unstable against one.", "The hull is built from a list of measured and predicted phases of these elements, in the same method. Most of those were relaxed by a learned potential and then loosely by DFT, which in a few left the potential's cell as it was.", "A label such as Al1 counts that element's sites, in the structure's order.", "The formation energy is relative to fcc Al and O₂ molecules.", "The gap in r²SCAN is typically 20 to 30% too narrow, by our tests."], "structure": {"cell": {"a": 8.886}, "sites": [["Al", "8a", 0, 0, 0], ["Al", "24d", 0.2877, 0, 0.25], ["O", "48e", 0.0903, 0.1391, 0.6361]], "relaxed_in": "r²SCAN", "before_relaxation": {"source": "a calculated one from the Alexandria database", "space_group": "Ia-3", "cell": {"a": 8.977}, "sites": [["Al", "8a", 0, 0, 0], ["Al", "24d", 0.2875, 0, 0.25], ["O", "48e", 0.0904, 0.139, 0.6362]]}}, "values": {"formation_energy_eV_per_atom": -3.268, "energy_above_hull_meV_per_atom": 40, "cohesive_energy_eV_per_atom": 6.41, "band_gap_eV": 6.31, "gap_is_direct": false, "least_direct_gap_eV": 6.34, "density_g_per_cm3": 3.86, "volume_Å3_per_atom": 8.77, "magnetic_order": "none", "dimensions_of_bonding": 3, "is_polar": false, "nearest_neighbours_Å": {"Al–O": 1.85}, "neighbours": {"Al1": "6 O at 1.91 Å [AlO₆ octahedron, angles 83 to 97°]", "Al2": "6 O (2 at 1.85, 2 at 1.93 and 2 at 1.97 Å)", "O": "4 Al at 1.85 to 1.97 Å"}, "shortest_distances_of_other_pairs_Å": {"Al–Al": 2.91}, "lowest_mixture_of_other_formulas": [{"formula": "Al5O8", "space_group": "P6_3mc", "share_of_atoms": 0.975, "formation_energy_eV_per_atom": -3.071, "structure_is_from": "the Materials Project"}, {"formula": "Al", "share_of_atoms": 0.025}], "energy_above_that_mixture_meV_per_atom": -273}, "measured": ["Measured on Al2O3 (α, R-3c): band gap 8.8 eV (direct).", "Measured on Al2O3 (hR10, R-3c): band gap 8.7 eV (ceramic, >99% purity).", "Measured on Al2O3 (α (sapphire), R-3c): band gap 8.8 eV.", "Measured on Al2O3 (R-3c): band gap 8.8 eV.", "Measured on Al2O3 (phase not stated): band gap 8.8 eV.", "Measured on Al2O3 (α, R-3c): band gap 8.7 eV (single crystal).", "Measured on Al2O3 (rhombohedral, R-3c): cohesive energy 6.38 eV per atom (atomization enthalpy at 298 K, thermochemical cycle).", "Measured on Al2O3 (phase not stated): cohesive energy 3060 kJ/mol (enthalpy of atomization).", "Measured on Al2O3 (α, R-3c): cohesive energy 3052 kJ/mol (0 K, from formation enthalpies).", "Measured on Al2O3 (hexagonal-rhombohedral, R-3c): density 3.99 g/cm³ (ceramic).", "Measured on Al2O3 (sapphire, R-3c): density 3.98 g/cm³ (293 K).", "Measured on Al2O3 (phase not stated): density 3.97 g/cm³ (298 K, fibers).", "Measured on Al2O3 (α, R-3c): formation enthalpy -1675.7 kJ/mol.", "Measured on Al2O3 (rhombohedral, R-3c): formation enthalpy -1675.7 kJ/mol (298 K).", "Measured on Al2O3 (corundum, R-3c): formation enthalpy -1675.7 kJ/mol (single crystal, 298.15 K, combustion calorimetry).", "Measured on Al2O3 (R-3c): volume 8.50 Å³/atom (diffraction)."], "notes_on_the_results": {"notes": ["Through its 6 O, each Al shares edges with 6 Al, and corners with 6 Al (Al–O–Al 126 to 129°).", "The crystal lies 40 meV per atom above another structure of this formula, a measured one (COD 2300448) in space group R-3c. That structure has a formation energy of −3.308 eV per atom and 8.5 Å³ per atom, and is listed with 10 atoms in its primitive cell. On its own mesh of k-points, that structure's gap is 7.1 eV in r²SCAN.", "No moments survive from a start with parallel spins.", "The band gap is indirect, from a point near k = (0.44, 0.36, 0) to Γ. The least direct gap lies at Γ. Here k is in the reciprocal axes of the conventional cell."]}, "run_times": {"relaxation_and_ground_state": ["The learned potential PET-MAD, first guess at the structure, which DFT may not use (40 atoms): 12 s on 4 vCPUs (Intel Xeon).", "r²SCAN single point (40 atoms, 3×3×3 k-mesh, spin-polarised): 13 s on 4 vCPUs (AMD EPYC).", "r²SCAN single point (40 atoms, 5×5×5 k-mesh): 6 s on 16 vCPUs (AMD EPYC).", "r²SCAN relaxation (40 atoms, 3×3×3 k-mesh, 5 steps): 6 s on 16 vCPUs (AMD EPYC).", "r²SCAN single point with band energies, 3 runs (40 atoms, 3×3×3 k-mesh): from 5 s (bands at 19 k-points) to 7 s (bands at 16 k-points) on 16 vCPUs (AMD EPYC), summing to 19 s.", "Together these used 9.9 vCPU-minutes."]}}